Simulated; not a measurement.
{"formula": "VPd6Sb", "space_group": "P4/mmm", "property": "plasma frequency and Fermi velocity", "method": {"name": "r²SCAN", "program": "The DFT code and BoltzTraP2 26.3.1", "known_error": "In our tests on 28 metals, its plasma frequencies missed the measured ones by 13% in the median and were mostly too high, most of all in the magnets Fe and FeSn, at 1.7 and 2.6 times the measured."}, "notes": ["BoltzTraP2 interpolated the bands from 1326 irreducible k-points. The sums over the Fermi surface are at 300 K, without spin–orbit coupling. The plasma frequency is Drude's, unscreened. All electrons are taken to have one mean free path λ, which isn't calculated. Correlations that make electrons heavier are left out.", "These are the figures of the magnetic order that is given, and can change much with that order.", "The remaining notes are on the crystal's structure and ground state.", "r²SCAN can give a metal moments that are too large, or that the real one lacks, and can choose the wrong order."], "values": {"plasma_frequency_eV": 3.01, "rms_fermi_velocity_1e5_m_per_s": 3.08, "resistivity_times_mean_free_path_1e-16_ohm_m2": 18.4, "lowest_plasma_frequency_eV": 2.96, "highest_plasma_frequency_eV": 3.1, "resistivity_times_mean_free_path_along_best_axis_1e-16_ohm_m2": 18.1, "resistivity_times_mean_free_path_along_worst_axis_1e-16_ohm_m2": 18.5}, "structure": {"cell": {"a": 3.954, "c": 7.893}, "sites": [["V", "1a", 0, 0, 0], ["Pd", "1c", 0.5, 0.5, 0], ["Pd", "1d", 0.5, 0.5, 0.5], ["Pd", "4i", 0, 0.5, 0.24], ["Sb", "1b", 0, 0, 0.5]], "relaxed_in": "r²SCAN", "starting_structure": "a calculated one from the Alexandria database"}, "ground_state": {"method": "r²SCAN", "program": "dft", "energy_above_hull_meV_per_atom": 27, "magnetic_order": "antiferromagnetic"}, "notes_on_the_results": {"notes": ["The plasma frequency is 2.96 eV in the ab plane and 3.10 along c, with a root mean square of 3.01. On their own k-mesh, these sums have 0.56 states per eV and atom at the Fermi level.", "The resistivity times λ is 18.5 × 10⁻¹⁶ Ω m² in the ab plane and 18.1 along c, with a harmonic mean of 18.4."]}, "run_times": {"this_property": ["r²SCAN single point with band energies, 18 runs (16 atoms, 392 k-points, spin-polarised): from 32 s (bands at 40 k-points) to 88 s (bands at 266 k-points) on 16 vCPUs (AMD EPYC), summing to 19 min.", "BoltzTraP2, band interpolation and Boltzmann transport, 5 runs (16 atoms, 20 bands): from 3 s (40 irreducible k-points) to 18 s (1,326 irreducible k-points) on 4 vCPUs (AMD EPYC), summing to 34 s.", "Together these used 5.1 vCPU-hours."]}}